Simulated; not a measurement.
{"formula": "Ba2Hg3Pd7O14", "space_group": "C2/m", "property": "plasma frequency and Fermi velocity", "method": {"name": "r²SCAN", "program": "The DFT code and BoltzTraP2 26.3.1", "known_error": "In our tests on 28 metals, its plasma frequencies missed the measured ones by 13% in the median and were mostly too high, most of all in the magnets Fe and FeSn, at 1.7 and 2.6 times the measured."}, "notes": ["BoltzTraP2 interpolated the bands from 424 irreducible k-points. The sums over the Fermi surface are at 300 K, without spin–orbit coupling. The plasma frequency is Drude's, unscreened. All electrons are taken to have one mean free path λ, which isn't calculated. Correlations that make electrons heavier are left out.", "These are the figures of the magnetic order that is given, and can change much with that order.", "The remaining notes are on the crystal's structure and ground state.", "Without a U, r²SCAN can turn an insulating oxide or halide with moments into a metal.", "r²SCAN can give a metal moments that are too large, or that the real one lacks, and can choose the wrong order."], "structure": {"cell": {"a": 10.615, "b": 6.285, "c": 10.943, "beta": 90.62}, "sites": [["Ba", "4i", 0.4935, 0, 0.2058], ["Hg", "2a", 0, 0, 0], ["Hg", "4i", 0.1755, 0, 0.6955], ["Pd", "2c", 0, 0, 0.5], ["Pd", "4e", 0.25, 0.25, 0], ["Pd", "4f", 0.25, 0.25, 0.5], ["Pd", "4i", 0.1687, 0, 0.2786], ["O", "4i", 0.0077, 0, 0.185], ["O", "4i", 0.3128, 0, 0.401], ["O", "4i", 0.3629, 0, 0.9914], ["O", "8j", 0.0924, 0.2152, 0.3962], ["O", "8j", 0.2527, 0.2288, 0.1843]], "relaxed_in": "r²SCAN", "starting_structure": "a measured one from the Crystallography Open Database"}, "values": {"plasma_frequency_eV": 1.09, "rms_fermi_velocity_1e5_m_per_s": 2.29, "resistivity_times_mean_free_path_1e-16_ohm_m2": 118, "lowest_plasma_frequency_eV": 0.51, "highest_plasma_frequency_eV": 1.37, "resistivity_times_mean_free_path_along_best_axis_1e-16_ohm_m2": 66.0, "resistivity_times_mean_free_path_along_worst_axis_1e-16_ohm_m2": 518, "spin_polarisation_of_current_percent": 17}, "ground_state": {"method": "r²SCAN", "program": "dft", "energy_above_hull_meV_per_atom": 0, "magnetic_order": "ferromagnetic"}, "notes_on_the_results": {"notes": ["The plasma frequency is 1.37 eV along b, 1.19 along a and 0.51 along c, with a root mean square of 1.09.", "The resistivity times λ is 66.0 × 10⁻¹⁶ Ω m² along b, 120 along a and 518 along c, with a harmonic mean of 118.", "The mean plasma frequency is 0.83 eV for the majority spin and 0.70 eV for the minority spin, which add in squares. In these sums the two spins have 0.02 and 0.10 states per eV and atom, with root-mean-square velocities of 4.58 and 1.60 × 10⁵ m/s. With one relaxation time, the current's spin polarisation is 17%, in favour of the majority spin."]}, "run_times": {"this_property": ["r²SCAN single point with band energies, 5 runs (26 atoms, 256 k-points, spin-polarised): from 76 s (bands at 62 k-points) to 2.9 min (bands at 320 k-points) on 16 vCPUs (AMD EPYC), summing to 11 min.", "BoltzTraP2, band interpolation and Boltzmann transport, 3 runs (26 atoms): from 3 s (5 bands, 62 irreducible k-points) to 4 s (5 bands, 424 irreducible k-points) on 4 vCPUs (AMD EPYC), summing to 10 s.", "Together these used 2.9 vCPU-hours."]}}